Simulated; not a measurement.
{"formula": "In2Se2S", "space_group": "I4_1md", "property": "point defect", "of": {"defect": "S on In's site"}, "method": {"name": "r²SCAN+rVV10 supercell at one k-point, searched from several starting structures in PBEsol, corrected for its size, and set against HSE06's band edges", "program": "VASP 6.6.1, with our DFT code for the band edges and the permittivity, and pydefect 0.10.1 for the correction", "known_error": "This sort of defect wasn't checked systematically, but donors' levels deeper than 0.1 eV were 0.4 eV from measured ones on average, and anion vacancies' 0.6 eV; formation energies were 0.5 eV off for Schottky and Frenkel pairs, nearly all in halides, and a like calculation of neutral oxygen vacancies was 0.8 eV off."}, "notes": ["Charges from +3 to −1 were calculated, in a supercell of 50 atoms whose images lie 12.0 Å apart. There, at one mean-value k-point, away from Γ, VASP relaxed 20 defect structures with PBEsol, and then, with r²SCAN+rVV10, the best at each charge that the defect held. A relaxation stops, often at its first step in the second functional, once it is predicted to gain under 4 meV more in the first or 8 meV in the second, and that gain is counted. One that runs out of steps may have up to 50 meV left. The size correction (after Kumagai and Oba) uses a static permittivity of 7.1 to 8.3 by axis.", "Only the nearest neighbours are listed, so longer bonds may be left out.", "The remaining notes are on the crystal's structure and ground state.", "The gap in r²SCAN+rVV10 is typically 20 to 30% too narrow, by our tests."], "caution": "Some of these results are doubtful; see the notes after them.", "structure": {"cell": {"a": 7.421, "c": 11.952}, "sites": [["In", "8b", 0, 0.2388, 0], ["Se", "8b", 0, 0.24, 0.2171], ["S", "4a", 0, 0, 0.6297]], "relaxed_in": "r²SCAN+rVV10", "starting_structure": "a calculated one from the Alexandria database"}, "values": {"host_band_gap_eV": 2.35, "stable_charges": [1, 0, -1], "transition_levels": [{"charges": "+1/0", "above_valence_band_eV": 0.55, "below_conduction_band_eV": 1.8}, {"charges": "0/-1", "above_valence_band_eV": 0.99, "below_conduction_band_eV": 1.36}], "formation_energy_with_fermi_level_at_valence_band_top_eV": {"+3": 1.45, "+2": 1.38, "+1": 1.26, "0": 1.8, "-1": 2.79}, "formation_energy_with_fermi_level_in_mid_gap_eV": 1.62, "growth_for_these_energies": {"favours_the_defect": "most", "chemical_potentials_from_elements_at_0_K_eV": {"S": -0.16, "In": -1.69}, "in_equilibrium_with": ["the phases into which the crystal would decompose, in its place", "elemental Se", "solid In₂S₃ from the Materials Project", "solid In₂Se₃ (structure by analogy)"]}, "opposite_growth": {"chemical_potentials_from_elements_at_0_K_eV": {"S": -0.92, "In": -0.56}, "in_equilibrium_with": ["the phases into which the crystal would decompose, in its place", "solid In₂S₃ from the Materials Project", "solid In₂Se₃ (structure by analogy)", "solid InSe from the Materials Project"], "adds_to_formation_energy_eV": 1.88}, "unpaired_electrons": {"+1": 0, "0": 1, "-1": 0}, "capture_of_a_carrier": {"charge_before": 0, "captures": "electron", "zero_phonon_line_eV": 1.36, "relaxation_energy_eV": 0.45, "mean_phonon_energy_meV": 18, "huang_rhys_factor": 24.9, "classical_barrier_to_nonradiative_capture_eV": 0.45, "emission_peak_if_radiative_eV": 0.91, "emission_width_at_300_K_eV": 0.37}}, "ground_state": {"method": "r²SCAN+rVV10", "program": "our DFT code", "energy_above_hull_meV_per_atom": 86, "magnetic_order": "none"}, "notes_on_the_results": {"notes": ["From another starting structure this defect rearranged the whole cell, so a lower form exists, its energies are upper limits, and its levels may be wrong.", "Aligned by the mean electrostatic potential, HSE06's valence-band top lies 0.29 eV below r²SCAN+rVV10's, and its conduction-band bottom 0.24 eV above r²SCAN+rVV10's, whose gap is 1.83 eV with the supercell's settings. Unless it is said below, a deep level stays put while those edges move, so its depth changes by that edge's shift.", "At a charge of +1, it has 1 S at 2.05 Å and 2 Se at 2.33 Å, where In had 1 S at 2.41 Å and 3 Se at 2.60 to 2.65 Å (of which 1 Se is now 3.18 Å away), and lies 0.4 Å off the site, and one S atom has moved 1.4 Å off its site. At a charge of 0, with one unpaired electron and 49% of the atoms' spin on one Se, it has 1 S at 2.01 Å and 1 Se at 2.28 Å, where In had 1 S at 2.41 Å and 3 Se at 2.60 to 2.65 Å (of which 2 Se are now 3.19 to 3.82 Å away), and lies 1.2 Å off the site, and one S atom has moved 1.0 Å off its site. At a charge of −1, it has 1 S at 2.03 Å and 1 Se at 2.31 Å, where In had 1 S at 2.41 Å and 3 Se at 2.60 to 2.65 Å (of which 2 Se are now 3.30 to 3.79 Å away), and lies 0.9 Å off the site, and one S atom has moved 1.2 Å off its site.", "At a charge of +3 it or the atoms near it can rearrange, but the best such structure that was found misses being stable by 0.19 eV where it comes nearest: it has 1 S at 2.03 Å and 2 Se at 2.26 to 2.30 Å, where In had 1 S at 2.41 Å and 3 Se at 2.60 to 2.65 Å (of which 1 Se is now 4.08 Å away), and lies 0.8 Å off the site, and one In atom has moved 2.0 Å off its site, and two Se have formed a bond of 2.53 Å.", "These energies put the crystal 86 meV per atom above its competing phases of other formulas, so it is taken as level with them, which narrows the chemical potentials' range or fixes them.", "At a charge of 0 the defect can capture an electron from the conduction-band bottom, which frees 1.36 eV. The atoms then move, by 8.9 amu^½ Å in mass-weighted distance, and give 0.45 eV to phonons, so the emission peaks at 0.91 eV. Of that relaxation, 0.13 eV is the correction for the cell's size, mostly for the ions' polarisation beyond it. The motion and its forces are only those within the cell. By the forces that set off that motion, the phonons' mean energy is 18 meV, and so the Huang–Rhys factor is 25. That makes the band 0.21 eV wide at half its height in the cold, and 0.37 eV at 300 K. The two states' parabolas cross 0.45 eV up, which is the classical barrier to capture without light. Any error in HSE06's gap passes into these energies. Stiff modes rule the phonons' mean energy, so the Huang–Rhys factor is a lower bound. In our tests in GaN, this method's emission peaks were 0.15 to 0.9 eV too low.", "At a charge of +3 and +2 at least one starting structure didn't settle, or rearranged the whole cell, and is left out.", "No growth is in equilibrium with so unstable a crystal. Its own atoms' chemical potentials are on average 0.09 eV higher than those that are used, and one element's may be many times that, which would shift the formation energies, but not the levels."]}, "run_times": {"this_property": ["Our DFT code, r²SCAN single point, 2 runs (10 atoms): 5 s (3×3×3 k-mesh) and 13 s (5×5×5 k-mesh) on 4 vCPUs (Intel Xeon).", "Our DFT code, r²SCAN single point with band energies, 4 runs (10 atoms): from 9 s (3×3×3 k-mesh, bands at 8 k-points) to 32 s (3×3×3 k-mesh, bands at 42 k-points) on 4 vCPUs (Intel Xeon), summing to 72 s.", "Our DFT code, HSE06 single point with band energies (10 atoms, 3×3×3 k-mesh, bands at 2 k-points): 61 s on 16 vCPUs (AMD EPYC).", "Our DFT code, r²SCAN DFPT Γ-point phonons, permittivity and Born charges with their ground state (10 atoms, 75 k-points, further k-points of its own for the field's response): 85 s on 4 vCPUs (AMD EPYC 9R45).", "pydefect, finite-size charge corrections, 23 runs: 2 to 4 s each on 4 vCPUs, summing to 52 s.", "Its runs, timed or not, include those on the perfect crystal, and any on an element, but not those behind its hull of competing phases."]}}